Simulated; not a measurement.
{"formula": "La2Ir2Al", "space_group": "Immm", "property": "Mössbauer parameters", "of": {"nucleus": "193Ir"}, "method": {"name": "r²SCAN", "program": "dft", "known_error": "These runs use's own PAW data, which differ from the ground state's."}, "notes": ["Spin–orbit coupling is left out, which can move the gradients at and beside Ir. In our tests it moved some heavy elements' by next to nothing, and Bi's in Bi₂Se₃ by over half.", "Where the asymmetry is near 1, the signs and Vzz's axis say little."], "values": {"sites": {"Ir": {"isomer_shift_mm_per_s": 1.49, "quadrupole_splitting_mm_per_s": 5.56, "Vzz_1e21_V_per_m2": 32.4, "asymmetry": 0.85, "Vzz_axis": "along c"}}}, "structure": {"cell": {"a": 4.199, "b": 5.948, "c": 8.961}, "sites": [["La", "4i", 0, 0, 0.305], ["Ir", "4g", 0, 0.2495, 0], ["Al", "2b", 0, 0.5, 0.5]], "relaxed_in": "r²SCAN", "starting_structure": "a calculated one from the Alexandria database"}, "ground_state": {"method": "r²SCAN", "program": "dft", "energy_above_hull_meV_per_atom": 33, "magnetic_order": "none"}, "notes_on_the_results": {"notes": ["The parameters are for atoms at rest. Velocities are for the γ ray of 73 keV. The splitting has the sign of eQVzz, for the ground level's tabulated quadrupole moment Q of +751 mb (Stone, IAEA, INDC(NDS)-0833, 2021).", "By Löwdin's projections in the DFT code, Ir's d orbitals hold 8.12 electrons, and dxy + dx²−y² − (dxz + dyz)/2 − dz² is −0.09, with z along the axis of Vzz. These counts move charge from anions to cations, so they compare only between sites with like neighbours, and to about 0.03 electron. A positive imbalance makes Vzz more positive, but uneven p orbitals, which aren't counted, often outweigh it.", "The isomer shift is against Ir metal, from the density at the nucleus by a straight line that is fitted to the measured shifts of 7 sites. So few sites make the known error itself unsure, and five of them are complex ions, which we calculated in salts of our own choice.", "The remaining notes are on the crystal's structure and ground state.", "The crystal lies 33 meV per atom above another structure of this formula, one from Alexandria in space group C2/c."]}, "run_times": {"this_property": ["r²SCAN single point with electric field gradients (5 atoms, 3,600 k-points): 69 s on 4 vCPUs (Intel Xeon).", "r²SCAN single point with electric field gradients on a coarser k-mesh as a check (5 atoms, 1,728 k-points): 64 s on 4 vCPUs (Intel Xeon).", "r²SCAN single point (5 atoms, 864 k-points): 21 s on 4 vCPUs (AMD EPYC).", "Together these used 10 vCPU-minutes."]}}